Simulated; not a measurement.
{"formula": "Ag2In2TeS3", "space_group": "C2", "property": "phonon spectrum", "method": {"name": "harmonic phonons by finite displacements in r²SCAN+rVV10", "program": "The DFT code for the forces and phonopy 4.13 for the interpolation, with our own scripts for the force constants and sums", "known_error": "In our tests of r²SCAN on insulators without moments, the highest optical frequency at Γ, without any longitudinal shift, was typically 1.3% from the measured one (91 crystals) and the entropy at 298 K 1.2% (62), with nine in ten within about 6 and 4%, but one soft polar mode was 30% too low."}, "notes": ["The force constants are from frozen waves at 6 distinct wavevectors, on a superlattice that is at least 11 Å across.", "The LO–TO splitting is from Born charges and ε∞ found by perturbation theory with r²SCAN.", "The optical frequencies at Γ are without the shift of the longitudinal modes.", "The sums over the modes are given whether or not the crystal survives to each temperature, and leave out anharmonicity and thermal expansion.", "An instability between the calculated wavevectors could be missed, as could a weak one to a uniform strain.", "The Debye temperature is that of a Debye spectrum with the same mean frequency, and can lie far from the usual one, which rests on the sound waves.", "The dispersion's lines are in the reciprocal axes of the conventional cell, and run from Γ up to the wave that doubles the primitive cell. A point with * is interpolated, which is least sure for the lowest branches, and can make a real mode imaginary. At ζ = 0 the longitudinal modes have their shift for that direction.", "Wavevectors q are in the reciprocal axes of the conventional cell.", "The values leave out spin–orbit coupling.", "The remaining notes are on the crystal's structure and ground state.", "r²SCAN+rVV10 puts Cu's and Ag's filled d levels too high, so such a compound's gap is typically 0.6 to 1.1 eV too narrow, and can close."], "structure": {"cell": {"a": 13.012, "b": 5.93, "c": 6.091, "beta": 116.75}, "sites": [["Ag", "4c", 0.1423, 0, 0.8636], ["In", "4c", 0.1276, 0.4635, 0.3885], ["Te", "2a", 0, 0.7439, 0], ["S", "2b", 0, 0.2295, 0.5], ["S", "4c", 0.2488, 0.2185, 0.2667]], "relaxed_in": "r²SCAN+rVV10", "starting_structure": "a calculated one, made by putting other elements into a structure from the Materials Project or the Crystallography Open Database and relaxing it with the learned potential PET-OMat"}, "values": {"has_imaginary_modes": false, "highest_frequency_cm-1": 336, "optical_frequencies_at_gamma_cm-1": [21, 32, 49, 55, 64, 69, 101, 122, 127, 136, 173, 174, 211, 214, 226, 267, 272, 289, 306, 309, 315], "highest_longitudinal_frequency_at_gamma_cm-1": 336, "frequencies_at_zone_boundary_cm-1": {"q = (1, 0, 0)": [22, 31, 40, 40, 42, 46, 48, 51, 95, 95, 110, 127, 130, 174, 181, 214, 223, 225, 278, 278, 281, 302, 320, 323], "q = (1, 0, 1/2)": [25, 32, 39, 44, 48, 55, 57, 63, 96, 102, 110, 120, 127, 172, 177, 202, 226, 226, 277, 283, 288, 307, 310, 324], "q = (1/2, 1/2, 1/2)": [26, 29, 32, 35, 39, 40, 58, 61, 94, 103, 117, 123, 130, 171, 179, 214, 218, 224, 269, 278, 288, 305, 312, 319], "q = (0, 0, 1/2)": [27, 30, 39, 39, 48, 54, 63, 65, 90, 95, 113, 124, 131, 169, 183, 203, 224, 229, 266, 288, 293, 307, 310, 321], "q = (1/2, 1/2, 0)": [28, 31, 36, 44, 51, 52, 63, 65, 88, 99, 111, 126, 126, 171, 176, 214, 218, 226, 273, 278, 293, 307, 315, 321]}, "dispersion_cm-1": {"(ζ, 0, 0)": {"ζ = 0": [0, 0, 0, 21, 32, 49, 55, 64, 69, 101, 122, 129, 136, 173, 179, 214, 224, 226, 267, 272, 289, 306, 314, 332], "ζ = 1/4*": [10, 11, 22, 27, 33, 48, 54, 63, 67, 102, 124, 129, 134, 173, 180, 214, 223, 226, 268, 273, 288, 305, 315, 331], "ζ = 1/2*": [19, 20, 27, 34, 42, 51, 53, 60, 64, 103, 125, 127, 129, 173, 181, 214, 223, 226, 271, 276, 286, 304, 316, 329], "ζ = 3/4*": [22, 29, 36, 36, 41, 49, 51, 56, 78, 103, 116, 127, 129, 174, 181, 214, 223, 225, 274, 278, 283, 303, 318, 325], "ζ = 1": [22, 31, 40, 40, 42, 46, 48, 51, 95, 95, 110, 127, 130, 174, 181, 214, 223, 225, 278, 278, 281, 302, 320, 323]}, "(0, ζ, 0)": {"ζ = 0": [0, 0, 0, 21, 32, 49, 55, 64, 69, 102, 122, 127, 136, 174, 175, 211, 223, 226, 272, 274, 294, 309, 315, 323], "ζ = 1/4*": [20, 23, 32, 33, 44, 48, 59, 64, 68, 102, 118, 127, 133, 174, 175, 213, 221, 226, 273, 275, 294, 308, 317, 320], "ζ = 1/2*": [28, 32, 35, 39, 50, 56, 61, 67, 84, 103, 108, 126, 128, 171, 176, 215, 218, 226, 273, 278, 293, 307, 317, 320], "ζ = 3/4*": [26, 33, 37, 40, 49, 51, 53, 60, 93, 97, 110, 126, 128, 173, 178, 214, 220, 226, 275, 279, 287, 304, 319, 321], "ζ = 1": [22, 31, 40, 40, 42, 46, 48, 51, 95, 95, 110, 127, 130, 174, 181, 214, 223, 225, 278, 278, 281, 302, 320, 323]}, "(0, 0, ζ)": {"ζ = 0": [0, 0, 0, 21, 32, 49, 55, 64, 69, 101, 122, 127, 136, 173, 183, 214, 214, 231, 267, 288, 289, 306, 311, 319], "ζ = 1/8*": [10, 15, 23, 28, 34, 48, 54, 64, 68, 101, 122, 127, 135, 173, 182, 210, 219, 230, 268, 287, 291, 306, 311, 319], "ζ = 1/4*": [19, 24, 31, 36, 47, 51, 56, 64, 67, 101, 120, 127, 133, 171, 182, 207, 223, 229, 268, 286, 292, 306, 311, 320], "ζ = 3/8*": [26, 28, 37, 39, 48, 54, 62, 66, 77, 100, 116, 125, 131, 170, 183, 204, 224, 229, 267, 287, 293, 307, 310, 320], "ζ = 1/2": [27, 30, 39, 39, 48, 54, 63, 65, 90, 95, 113, 124, 131, 169, 183, 203, 224, 229, 266, 288, 293, 307, 310, 321]}}, "density_of_states": {"bin_width_cm-1": 20, "percent_of_modes": [1, 15, 14, 5, 4, 8, 9, 0, 7, 1, 6, 7, 0, 7, 6, 9, 3]}, "mean_frequency_cm-1": 154, "mean_frequency_by_element_cm-1": {"Ag": 69, "In": 121, "Te": 112, "S": 245}, "debye_temperature_of_the_mean_frequency_K": 295, "widest_gap_cm-1": 35, "branch_groups": [{"branches": 13, "range_cm-1": [0, 136], "kinetic_energy_percent": {"Ag": 44, "In": 33, "Te": 15}}, {"branches": 2, "range_cm-1": [169, 183], "kinetic_energy_percent": {"Te": 48, "In": 46}}, {"branches": 3, "range_cm-1": [202, 231], "kinetic_energy_percent": {"S": 88}}, {"branches": 3, "range_cm-1": [266, 294], "kinetic_energy_percent": {"S": 85, "In": 14}}, {"branches": 3, "range_cm-1": [302, 336], "kinetic_energy_percent": {"S": 88, "In": 12}}], "zero_point_energy_meV_per_atom": 28.6, "vibrational_free_energy_meV_per_atom": {"50 K": 27, "100 K": 20, "200 K": -6, "298 K": -43, "600 K": -199, "1000 K": -466}, "vibrational_entropy_J_per_K_mol_atoms": {"50 K": 8.7, "100 K": 18.0, "200 K": 31.5, "298 K": 40.6, "600 K": 57.4, "1000 K": 70.0}, "isochoric_heat_capacity_J_per_K_mol_atoms": {"50 K": 10.3, "100 K": 16.6, "200 K": 21.9, "298 K": 23.4, "600 K": 24.5, "1000 K": 24.8}, "isochoric_specific_heat_at_298_K_J_per_g_K": 0.28, "mean_on_site_force_constant_N_per_m": {"Ag": 46, "In": 145, "Te": 121, "S": 125}, "rms_displacement_along_one_axis_at_298_K_Å": {"Ag": 0.196, "In": 0.131, "Te": 0.139, "S": 0.136}, "rms_displacement_along_one_axis_at_0_K_Å": {"Ag": 0.057, "In": 0.044, "Te": 0.043, "S": 0.055}, "rms_displacement_by_axis_at_298_K_Å": {"Ag": {"a": 0.19, "b": 0.212, "c": 0.181}, "In": {"a": 0.127, "b": 0.133, "c": 0.134}, "Te": {"a": 0.162, "b": 0.126, "c": 0.143}, "S": {"a": 0.135, "b": 0.134, "c": 0.134}}}, "ground_state": {"method": "r²SCAN+rVV10", "program": "dft", "energy_above_hull_meV_per_atom": 43, "magnetic_order": "none"}, "notes_on_the_results": {"notes": ["The zone's boundary is listed only where a wave doubles the cell. The softest mode there has 74% of its kinetic energy on Ag and 20% on Te. Ag moves furthest."]}, "run_times": {"this_property": ["r²SCAN+rVV10 single point, 114 runs: from 12 s (8 atoms, 256 k-points) to 57 s (16 atoms, 128 k-points) on 16 vCPUs, summing to 55 min.", "r²SCAN DFPT permittivity and Born charges with their ground state (8 atoms, 200 k-points, further k-points of its own for the field's response): 75 s on 16 vCPUs (AMD EPYC).", "phonopy, phonon spectrum and thermal properties from given force constants (8 atoms): 2 s on 4 vCPUs (Intel Xeon).", "phonopy, phonon density of states from given force constants (8 atoms): 2 s on 4 vCPUs (Intel Xeon).", "phonopy, phonon dispersion from given force constants (8 atoms): 1 s on 4 vCPUs (Intel Xeon).", "Together these used 15 vCPU-hours."]}}